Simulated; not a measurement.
{"formula": "Ca3Pd4Sn4", "space_group": "Immm", "property": "optical response and colour of a metal", "method": {"name": "r²SCAN", "program": "dft", "known_error": "In our tests on 21 metals, its reflectance near 633 nm missed the measured one by 4 percentage points in the median, but by 19 to 28 in copper, TiN and AuAl₂, and in an earlier test by 38 in VN."}, "notes": ["The spectrum is that of independent particles, without local fields or spin–orbit coupling. The free electrons' damping isn't calculated, but taken as 0.1 eV. The transitions between bands are smeared by 0.1 eV, and their lifetimes, which would smooth peaks and dips, are left out.", "A reflectance is a flat surface's at normal incidence, and the colour is that of its mirror reflection in daylight. They and ε are means over polarisations. The film is free-standing and has that mean ε, and the sunlight is AM1.5G. The sphere is far smaller than the wavelength, and a value for a range is a mean over photon energy.", "The lowest plasmon is taken as the first energy at which ε₁ rises through zero with an ε₂ under 2, or under 5 if that zero is sharp. The strongest peak of energy loss can lie far higher. Over 8 eV ε₁ often grazes zero, so the plasmon can be many eV wide, and another zero could have counted. Its energy hasn't been tested against measurement."], "values": {"unscreened_plasma_energy_of_free_electrons_eV": 4.62, "least_unscreened_plasma_energy_over_polarisations_eV": 3.08, "polarisation_of_plasmon_and_onset": "along a", "lowest_plasmon_eV": 11.24, "interband_onset_eV": null, "reflectance_percent": {"450 nm": 44, "550 nm": 50, "633 nm": 58, "650 nm": 61}, "permittivity_at_633_nm": {"ε1": -6.3, "ε2": 7.9}, "interband_ε2": {"0.5 eV": 51, "0.75 eV": 48, "1 eV": 34, "1.25 eV": 19, "1.5 eV": 13, "2 eV": 7.5, "3 eV": 6.9, "5 eV": 5.7}, "plasmonic_quality_−ε1/ε2_at_633_nm": 0.79, "colour_CIELAB": {"L*": 76, "a*": 4, "b*": 7, "C*": 8}, "sunlight_absorbed_by_an_opaque_piece_percent": 37, "daylight_through_a_10_nm_film_percent": 47, "width_of_hyperbolic_range_eV": 0.0, "absorption_of_a_small_sphere_in_water_um2_per_um3": {"400 to 700 nm": 30, "700 to 1350 nm": 7.0}, "mean_interband_ε2_from_800_to_2500_nm": 32}, "structure": {"cell": {"a": 4.013, "b": 4.656, "c": 27.272}, "sites": [["Ca", "2a", 0, 0, 0], ["Ca", "4j", 0.5, 0, 0.3535], ["Pd", "4i", 0, 0, 0.2567], ["Pd", "4j", 0.5, 0, 0.0971], ["Sn", "4i", 0, 0, 0.4477], ["Sn", "4j", 0.5, 0, 0.1936]], "relaxed_in": "r²SCAN", "starting_structure": "a calculated one from the Alexandria database"}, "ground_state": {"method": "r²SCAN", "program": "dft", "energy_above_hull_meV_per_atom": 69, "magnetic_order": "none"}, "notes_on_the_results": {"notes": ["The free electrons' plasma energy is 4.62 eV (5.6 along a, 4.8 along b and 3.1 along c). The plasmon is given for light polarised along a, where the crystal conducts best. That polarisation's ε₁ first rises through zero at 2.40 eV, but with an ε₂ of 7.7 that is too damped to count as a plasmon. The lowest zero that is sharp, or has little loss, is the plasmon at 11.24 eV.", "Up to 8 eV, the mean ε₂ of the transitions between bands has a local peak of 7.6 at 4.0 eV. For light polarised along a, the ε₂ of the transitions between bands is already over 1 at 0.3 eV, the lowest energy that is looked at, so no onset is given. A clear window, in which it stays under 1 just above the plasmon, is looked for only where the plasmon lies under 5 eV.", "At 633 nm, by axis, ε is −2.6 + 7.7i along a, −3.5 + 8.5i along b and −13 + 7.5i along c. Depending on the polarisation, it reflects 47% along a, 50% along b and 77% along c, a contrast of 31 points by the unrounded values.", "The absorption of a small sphere of it in water has no strong, clear peak between 0.5 and 5 eV, but rises to 76 μm² per μm³ by 5 eV. The sphere's plasmon needs ε₁ near −3.5 and a small ε₂.", "From 3.12 eV to 7.48 eV, ε₁ is negative for one polarisation and positive for another, and that is the widest of several such stretches. But to count as hyperbolic it has to be larger in size than ε₂ in both, and no such range is 0.05 eV wide. Within that stretch it comes nearest at 3.36 eV, where ε is −1.4 + 5.7i along a, 0.04 + 6.6i along b and 1.5 + 5.7i along c."]}, "run_times": {"this_property": ["r²SCAN single point with independent-particle optics (11 atoms, 256 k-points, 107 empty bands): 47 min on 4 vCPUs (AMD EPYC)."]}}